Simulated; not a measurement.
{"formula": "Hf2ZrPt4Sb4", "space_group": "I-42m", "property": "orbital make-up of the electronic states", "method": {"name": "r²SCAN, with Löwdin's projections of the states", "program": "our DFT code", "known_error": "In our tests on 61 crystals, our DFT code and VASP agreed within 0.05 eV on a centre and 1 point on a share nine times in ten, but another choice of orbitals often changes a share by 10 to 60% of itself, and typically moves a centre by 0.1 eV, or by 0.3 for an early metal's d and 0.7 for a metal's p."}, "notes": ["Our DFT code projects the states on free atoms' orbitals, made orthogonal by Löwdin's method, and our own script averages over energy, so counts and shares are approximate.", "A shell's centre is the mean energy of the middle 80% of its filled states, over all its element's atoms, and its marks are the means around their 10% and 90% points. Its count includes its share of the bonds, so a formally empty shell has one too.", "Energies are from the valence-band top, and states are counted down to −12 eV, or −17 for Hf 5d, Zr 4d, Sb 5s and Sb 5p. A shell may have gaps between its marks, so its centre is a mean and needn't be a level. Weight in a distant band can pull a mark far out, and the centre too.", "The shares of the highest filled and the lowest empty state are means over any states that are degenerate with them. Those within 0.3 eV can differ, since a flatter band nearby can outweigh that state.", "The rest of the states lies in shells that aren't named, such as most elements' outer s, or in no orbital, as between the atoms. Most metals' empty p shells aren't projected on, so their neighbours' counts and shares take in part of that weight.", "These states are calculated without spin–orbit coupling, which would split Hf 5d, Pt 5d and Sb 5p.", "The remaining notes are on the crystal's structure and ground state.", "The gap in r²SCAN is typically 20 to 30% too narrow, by our tests.", "With spin–orbit coupling a gap in r²SCAN is usually too narrow, so it needn't be nearer the real one than the gap without."], "structure": {"cell": {"a": 6.371, "c": 12.482}, "sites": [["Hf", "4d", 0, 0.5, 0.25], ["Zr", "2a", 0, 0, 0], ["Pt", "8i", 0.2358, 0.2358, 0.1321], ["Sb", "4c", 0, 0.5, 0], ["Sb", "4e", 0, 0, 0.2662]], "relaxed_in": "r²SCAN", "starting_structure": "a calculated one from the Open Quantum Materials Database"}, "values": {"filled_shells": {"Hf 5d": {"electrons_per_atom": 3.0, "centre_eV": -2.82, "lower_mark_eV": -6.8, "upper_mark_eV": -0.4}, "Zr 4d": {"electrons_per_atom": 3.0, "centre_eV": -2.47, "lower_mark_eV": -6.1, "upper_mark_eV": -0.4}, "Pt 5d": {"electrons_per_atom": 8.9, "centre_eV": -3.91, "lower_mark_eV": -5.3, "upper_mark_eV": -2.1}, "Sb 5s": {"electrons_per_atom": 1.6, "centre_eV": -9.74, "lower_mark_eV": -10.8, "upper_mark_eV": -4.2}, "Sb 5p": {"electrons_per_atom": 3.6, "centre_eV": -3.22, "lower_mark_eV": -5.9, "upper_mark_eV": -0.7}}, "shares_within_0.3_eV_of_the_valence_band_top_percent": {"Hf 5d": 34, "Sb 5p": 30, "Zr 4d": 18, "Pt 5d": 11, "Sb 5s": 1, "the rest": 7}, "shares_within_0.3_eV_of_the_conduction_band_bottom_percent": {"Hf 5d": 25, "Pt 5d": 23, "Sb 5p": 21, "Zr 4d": 17, "Sb 5s": 5, "the rest": 9}, "shares_of_the_highest_filled_state_percent": {"Hf 5d": 55, "Zr 4d": 14, "Sb 5p": 14, "Pt 5d": 10, "the rest": 6}, "shares_of_the_lowest_empty_state_percent": {"Hf 5d": 31, "Pt 5d": 21, "Sb 5p": 18, "Sb 5s": 15, "Zr 4d": 3, "the rest": 13}}, "ground_state": {"method": "r²SCAN", "program": "our DFT code", "energy_above_hull_meV_per_atom": 0, "magnetic_order": "none"}, "run_times": {"this_property": ["Our DFT code, r²SCAN single point with density of states (11 atoms, 5×5×5 k-mesh, 10×10×10 k-mesh for the density of states): 45 s on 16 vCPUs (AMD EPYC)."]}}